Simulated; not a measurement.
{"formula": "MgFe4(PO4)4", "space_group": "P1", "property": "band gap", "method": {"name": "HSE06, without phonons or spin–orbit coupling", "program": "dft", "known_error": "In our tests on 44 magnetic insulators of 3d metals, HSE06 missed the measured gap, mostly an edge of absorption, by 0.7 eV on average, and was usually too wide."}, "notes": ["Whether the gap is direct is judged in the zone of the magnetic cell, which is twice as large as the crystal's primitive cell and folds its bands.", "The remaining notes are on the crystal's structure and ground state.", "r²SCAN+U can choose the wrong magnetic order, or give one to a crystal that really has none."], "caution": "The crystal's structure or ground state is in some doubt; see the notes after the results.", "values": {"band_gap_eV": 1.97, "gap_type": "direct", "least_direct_gap_eV": 1.97, "sizes_of_the_largest_moments_within_atomic_spheres_μB": {"Fe": 3.89, "O": 0.13}}, "structure": {"cell": {"a": 5.056, "b": 6.955, "c": 9.693, "alpha": 87.66, "beta": 84.06, "gamma": 87.51}, "sites": [["Mg", "1a", -0.0198, 0.0016, 0.0116], ["Fe", "1a", 0.1325, 0.5196, 0.5055], ["Fe", "1a", 0.4842, 0.0347, 0.2197], ["Fe", "1a", 0.6108, 0.0107, 0.6626], ["Fe", "1a", 0.905, 0.4915, 0.0433], ["P", "1a", 0.111, 0.7652, 0.7596], ["P", "1a", 0.4665, 0.2574, 0.9267], ["P", "1a", 0.6702, 0.2876, 0.412], ["P", "1a", 0.9911, 0.7523, 0.2567], ["O", "1a", 0.0446, 0.5797, 0.6931], ["O", "1a", 0.0391, 0.7508, 0.9173], ["O", "1a", 0.0211, 0.7486, 0.414], ["O", "1a", 0.102, 0.5628, 0.1973], ["O", "1a", 0.142, 0.929, 0.1876], ["O", "1a", 0.1646, 0.2498, 0.9761], ["O", "1a", 0.4092, 0.7999, 0.7229], ["O", "1a", 0.4951, 0.4618, 0.4624], ["O", "1a", 0.5022, 0.2222, 0.7692], ["O", "1a", 0.557, 0.0971, 0.4791], ["O", "1a", 0.6768, 0.2659, 0.2554], ["O", "1a", 0.5812, 0.446, 0.9574], ["O", "1a", 0.6062, 0.0854, 0.0024], ["O", "1a", 0.7065, 0.7883, 0.2196], ["O", "1a", 0.9481, 0.3076, 0.4595], ["O", "1a", 0.9581, 0.9444, 0.7037]], "relaxed_in": "r²SCAN+U (U = 2.5 eV on Fe)", "starting_structure": "a calculated one from the Materials Project"}, "ground_state": {"method": "r²SCAN+U", "program": "dft", "energy_above_hull_meV_per_atom": 75, "band_gap_eV": 1.39, "magnetic_order": "antiferromagnetic"}, "notes_on_the_results": {"notes": ["The remaining notes are on the crystal's structure and ground state.", "The crystal's relaxation moved far from the starting structure."]}, "run_times": {"this_property": ["HSE06 single point with band energies (50 atoms, 12 k-points, bands at 7 k-points, spin-polarised): 4.7 min on 32 vCPUs (Intel Xeon)."]}}